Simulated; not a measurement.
{"formula": "RbSrUBr6", "space_group": "P-31c", "property": "effective masses", "method": {"name": "r²SCAN+U without spin–orbit coupling or phonons, as the bare bands' conductivity masses, averaged over each edge's carriers at 300 K", "program": "The DFT code and BoltzTraP2 26.3.1"}, "notes": ["A carrier's mass is the harmonic mean over directions.", "The distance to the next band is the least at one k-point, among the states within 0.1 eV of the edge.", "A density-of-states mass is that of one band with both spins which would hold as many carriers.", "The moments are held in their order, which a real crystal may have lost at 300 K. Another order, even of nearly the same energy, can halve or double a heavy mass.", "Values are capped at 50 mₑ. A heavier mass is only rough, and the interpolation's noise can make it far too light.", "These masses can depend strongly on the U, and with the same U two codes differed by a quarter in one of our tests. Real carriers in such a crystal may hop as small polarons, which are left out.", "In reality an actinide's 5f bands are much changed by spin–orbit coupling and by correlation, which are left out, so the figures for any edge that is made of them are only a rough guide.", "Coordinates of k are in the reciprocal axes of the conventional cell.", "The remaining notes are on the crystal's structure and ground state.", "The ground state's moments on uranium are the spins alone, without the orbital moments that spin–orbit coupling brings. The real moments on uranium, and their order, may be quite different, or they may vanish.", "In our tests on UO₂, CeO₂ and CeF₃, the gap in r²SCAN+U was about 1 to 3 eV too narrow (against the measured gaps in Chen and Kaltsoyannis, J. Phys. Chem. C 126, 11426, 2022; Lukens et al., Chemical Science, 2023; and Itoh et al., Journal of Luminescence, 2009).", "With spin–orbit coupling a gap in r²SCAN+U is usually too narrow, so it needn't be nearer the real one than the gap without.", "r²SCAN+U can choose the wrong magnetic order, or give one to a crystal that really has none."], "caution": "Some of these results are doubtful; see the notes after them.", "values": {"electron_mass_mₑ": 18, "electron_masses_by_direction_mₑ": {"in the ab plane": 12, "along c": "over 50"}, "electron_density_of_states_mass_mₑ": 10, "effective_density_of_conduction_states_at_300_K_per_cm3": 8.2e+20, "conduction_bottom_at": "M", "distance_to_the_next_conduction_band_of_its_spin_eV": 0.0, "distance_to_the_conduction_bottom_of_the_other_spin_eV": 0.36, "hole_mass_mₑ": "over 50", "hole_masses_by_direction_mₑ": {"in the ab plane": "over 50", "along c": "over 50"}, "hole_density_of_states_mass_mₑ": 30, "effective_density_of_valence_states_at_300_K_per_cm3": 4.2e+21, "valence_top_at": "near k = (0.33, 0.33, 0.06)", "distance_to_the_next_valence_band_of_its_spin_eV": 0.0, "distance_to_the_valence_top_of_the_other_spin_eV": 2.54}, "structure": {"cell": {"a": 7.825, "c": 14.379}, "sites": [["Rb", "2b", 0, 0, 0], ["Sr", "2c", "1/3", "2/3", 0.25], ["U", "2d", "2/3", "1/3", 0.25], ["Br", "12i", 0.0117, 0.3749, 0.6336]], "relaxed_in": "r²SCAN+U (U = 1 eV on uranium)", "starting_structure": "a calculated one from the Alexandria database"}, "ground_state": {"method": "r²SCAN+U", "program": "dft", "energy_above_hull_meV_per_atom": 29, "magnetic_order": "ferromagnetic", "kind_of_order_is_decided_in_this_method": false}, "notes_on_the_results": {"notes": ["Electrons, whose edge lies at M: 12.1 mₑ in the ab plane and 200 along c, with a harmonic mean of 17.6. Their density-of-states mass, that of one band with both spins which would hold as many carriers as all their valleys do, is 10.2 mₑ. At the edge's own wavevector, the next band of its spin lies 0.02 eV higher. Among the states within 0.1 eV of the edge, that vertical distance falls to zero. The other spin's edge lies about 0.36 eV higher.", "The valence band comes within 0.02 eV of its top at M too.", "Holes, whose edge lies at a point near k = (0.33, 0.33, 0.06): 430 mₑ in the ab plane and 380 along c, with a harmonic mean of 410. Their band comes within 0.02 eV of that edge at M, where the gap counts as direct. Their density-of-states mass, that of one band with both spins which would hold as many carriers as all their valleys do, is 30.2 mₑ. At the edge's own wavevector, the next band of its spin lies 0.01 eV lower. Among the states within 0.1 eV of the edge, that vertical distance falls to zero. The other spin's edge lies about 2.54 eV lower.", "HSE06 puts the conduction bottom at Γ, so the electrons' masses may differ from these.", "The remaining notes are on the crystal's structure and ground state.", "The magnetic order is undecided, since the lowest states are too close to rank with confidence. The spins lie 7.8 Å or more apart and hardly couple, so they would be paramagnetic at all but the lowest temperatures."], "on_the_method": {"known_error": "We have no test on magnets or on bands as narrow as its electrons' and holes', whose masses depend strongly on the functional and the U, and whose real carriers often hop as small polarons."}}, "run_times": {"this_property": ["r²SCAN+U single point with band energies, 6 runs (18 atoms, 75 k-points, spin-polarised): from 42 s (bands at 1 k-point) to 6.8 min (bands at 320 k-points) on 16 vCPUs (Intel Xeon), summing to 17 min.", "BoltzTraP2, band interpolation and Boltzmann transport (18 atoms, 19 bands, 71 irreducible k-points): 5 s on 4 vCPUs (AMD EPYC).", "Together these used 4.5 vCPU-hours."]}}